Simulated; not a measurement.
{"formula": "Sr3FeRhO7", "space_group": "I4mm", "property": "relaxed structure and formation energy", "method": {"name": "r²SCAN+U (U = 2.5 eV on Fe)", "program": "dft", "known_error": "On oxides and halides with a U in our tests, it missed measured formation enthalpies by 0.03 eV per atom and volumes by 1% on average. Its competing phases and elements may have used any of our builds. Put on one zero, their energies agreed within 0.13 meV per atom in nine of ten, but about one magnetic run in fifty ended in another state."}, "notes": ["A learned potential took the relaxation's first steps, and DFT finished it. No distortion of lower symmetry was looked for, except any that an order of spins or orbitals brings, so the crystal may be unstable against one.", "The hull is built from a list of measured and predicted phases of these elements, in the same method. Most of those were relaxed by a learned potential and then loosely by DFT, which in a few left the potential's cell as it was.", "The energies of the metals with a U, and of O₂, F₂ and Cl₂, each have a shift that is fitted to measured formation enthalpies.", "The states at the Fermi level are averaged over about 0.1 eV.", "A label such as Sr1 counts that element's sites, in the structure's order.", "The formation energy is relative to fcc Sr (ferromagnetic in r²SCAN, unlike the real metal; the moments lower that metal by about 8 meV per Sr atom), Fe's fitted energy, fcc Rh and O₂'s fitted energy.", "Our list of phases has no other structure of this formula, so none was compared.", "The calculation leaves out spin–orbit coupling, which is strong on Rh, and can change or remove the moments, and with them the order and any gap.", "r²SCAN+U can choose the wrong magnetic order, or give one to a crystal that really has none."], "caution": "Some of these results are doubtful; see the notes after them.", "structure": {"cell": {"a": 3.863, "c": 20.643}, "sites": [["Sr", "2a", 0, 0, 0], ["Sr", "2a", 0, 0, 0.1782], ["Sr", "2a", 0, 0, 0.3703], ["Fe", "2a", 0, 0, 0.5841], ["Rh", "2a", 0, 0, 0.7803], ["O", "2a", 0, 0, 0.4884], ["O", "2a", 0, 0, 0.6839], ["O", "2a", 0, 0, 0.8792], ["O", "4b", 0, 0.5, 0.0871], ["O", "4b", 0, 0.5, 0.2811]], "relaxed_in": "r²SCAN+U (U = 2.5 eV on Fe)", "before_relaxation": {"source": "a calculated one, made by putting other elements into a structure from the Materials Project or the Crystallography Open Database and relaxing it with the learned potential PET-OMat", "space_group": "I4mm", "cell": {"a": 3.913, "c": 20.866}, "sites": [["Sr", "2a", 0, 0, 0], ["Sr", "2a", 0, 0, 0.1767], ["Sr", "2a", 0, 0, 0.3698], ["Fe", "2a", 0, 0, 0.5824], ["Rh", "2a", 0, 0, 0.7809], ["O", "2a", 0, 0, 0.4872], ["O", "2a", 0, 0, 0.6862], ["O", "2a", 0, 0, 0.8792], ["O", "4b", 0, 0.5, 0.088], ["O", "4b", 0, 0.5, 0.2832]]}}, "values": {"formation_energy_eV_per_atom": -2.263, "energy_above_hull_meV_per_atom": 21, "band_gap_eV": 0.0, "states_at_fermi_level_per_eV_per_atom": 0.21, "unenhanced_sommerfeld_coefficient_mJ_per_K2_per_mol_of_atoms": 0.5, "density_g_per_cm3": 5.75, "volume_Å3_per_atom": 12.83, "magnetic_order": "antiferromagnetic", "kind_of_order_is_decided_in_this_method": false, "net_moment_μB_per_formula_unit": 0.0, "dimensions_of_bonding": 3, "is_polar": true, "nearest_neighbours_Å": {"Fe–O": 1.93, "Rh–O": 1.93, "Sr–O": 2.44}, "neighbours": {"Sr1 and Sr3": "9 O at 2.44 to 2.74 Å", "Sr2": "12 O (4 at 2.70, 4 at 2.73 and 4 at 2.87 Å) [SrO₁₂ cuboctahedron]", "Fe": "6 O (4 at 1.93, 1 at 1.98 and 1 at 2.06 Å) [FeO₆ octahedron]", "Rh": "6 O (4 at 1.93, 1 at 1.99 and 1 at 2.04 Å) [RhO₆ octahedron]", "O1": "1 Fe at 1.98 Å and 5 Sr (1 at 2.44 and 4 at 2.74 Å)", "O2": "1 Rh at 1.99 Å, 1 Fe at 2.06 Å (Rh–O–Fe 180°) and 4 Sr at 2.73 Å", "O3": "1 Rh at 2.04 Å and 5 Sr (1 at 2.49 and 4 at 2.74 Å)", "O4": "2 Fe at 1.93 Å (176° apart) and 4 Sr (2 at 2.64 and 2 at 2.70 Å)", "O5": "2 Rh at 1.93 Å (179° apart) and 4 Sr (2 at 2.67 and 2 at 2.87 Å)"}, "shortest_distances_of_other_pairs_Å": {"Sr–Fe": 3.24, "Sr–Rh": 3.3, "Sr–Sr": 3.68, "Fe–Fe": 3.86, "Rh–Rh": 3.86}, "lowest_mixture_of_other_formulas": [{"formula": "Sr2FeRhO6", "space_group": "Fm-3m", "share_of_atoms": 0.417, "formation_energy_eV_per_atom": -2.11, "structure_is_from": "Alexandria"}, {"formula": "Sr2FeO4", "space_group": "I4/mmm", "share_of_atoms": 0.292, "formation_energy_eV_per_atom": -2.517, "structure_is_from": "the Materials Project"}, {"formula": "Sr2RhO4", "space_group": "I4_1/acd", "share_of_atoms": 0.292, "formation_energy_eV_per_atom": -2.301, "structure_is_from": "the Materials Project"}], "energy_above_that_mixture_meV_per_atom": 21}, "notes_on_the_results": {"notes": ["Through its 9 O, Sr1 shares faces with 5 Sr and 4 Fe, edges with 4 Sr, and corners with 8 Sr and 1 Rh. Through its 12 O, Sr2 shares faces with 6 Sr, 4 Fe and 4 Rh, and corners with 12 Sr. Through its 9 O, Sr3 shares faces with 5 Sr and 4 Rh, edges with 4 Sr, and corners with 8 Sr and 1 Fe. Through its 6 O, Fe shares faces with 8 Sr, and corners with 1 Sr, 4 Fe (Fe–O–Fe 176°) and 1 Rh. Through its 6 O, Rh shares faces with 8 Sr, and corners with 1 Sr, 1 Fe and 4 Rh (Rh–O–Rh 179°).", "The magnetic order is undecided, since the lowest states are too close to rank with confidence.", "Occupations of the d shells' natural orbitals, out of 1 for each spin, with U = 2.5 eV on Fe: Fe, majority 1.00 × 3, 0.95, 0.87 and minority 0.29, 0.27, 0.15 × 3.", "The electrons with a U may settle in several states, and this is the lowest that a search found in this cell.", "The crystal comes out as a metal with its U, which suits insulators: a U favours moments, and an order of charges or orbitals that would open a gap can be missed."]}, "run_times": {"relaxation_and_ground_state": ["r²SCAN+U single point, 14 runs (spin-polarised): from 14 s (24 atoms, 25 k-points, light settings) to 31 s (24 atoms, 64 k-points, light settings) on 4 vCPUs (AMD EPYC), summing to 4.5 min.", "r²SCAN+U single point, 14 runs (spin-polarised): from 12 s (24 atoms, 100 k-points, light settings) to 79 s (48 atoms, 50 k-points, light settings) on 16 vCPUs (AMD EPYC), summing to 6.1 min.", "r²SCAN+U search for the lowest filling of the orbitals, 2 runs (spin-polarised, light settings): 25 s (12 atoms, 25 k-points) and 36 s (24 atoms, 16 k-points) on 4 vCPUs (AMD EPYC).", "r²SCAN+U relaxation (12 atoms, 256 k-points, spin-polarised, 7 steps): 20 s on 16 vCPUs (AMD EPYC).", "r²SCAN+U single point (12 atoms, 243 k-points, light settings): 20 s on 4 vCPUs (AMD EPYC).", "r²SCAN+U single point (48 atoms, 50 k-points, spin-polarised, light settings): 3.0 min on 16 vCPUs (AMD EPYC).", "r²SCAN+U single point with band energies (24 atoms, 392 k-points, bands at 96 k-points, spin-polarised): 82 s on 16 vCPUs (AMD EPYC).", "Together these used 3.3 vCPU-hours."]}}